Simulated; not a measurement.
{"formula": "CsNaGa2I8", "space_group": "R-3", "property": "relaxed structure and formation energy", "method": {"name": "r²SCAN+rVV10", "program": "our DFT code"}, "notes": ["A learned potential took the relaxation's first steps, and DFT finished it. No distortion of lower symmetry was looked for, except any that an order of spins or orbitals brings, so the crystal may be unstable against one.", "The values with spin–orbit coupling rest on a further run, with no atom moved. All the others leave it out. In our tests on six compounds, our DFT code and VASP differed by 0.01 eV per atom on average in the coupling's effect on the formation energy.", "The hull is built from a list of measured and predicted phases of these elements, in the same method. Most of those were relaxed by a learned potential and then loosely by DFT, which in a few left the potential's cell as it was.", "A label such as I1 counts that element's sites, in the structure's order.", "The formation energy is relative to bcc Cs, bcc Na, α-Ga and solid I₂.", "Our list of phases has no other structure of this formula, so none was compared.", "The gap of a halide in r²SCAN+rVV10 is typically 25 to 35% too narrow, by our tests.", "With spin–orbit coupling a gap in r²SCAN+rVV10 is usually too narrow, so it needn't be nearer the real one than the gap without."], "values": {"formation_energy_eV_per_atom": -0.961, "energy_above_hull_meV_per_atom": 0, "cohesive_energy_eV_per_atom": 2.59, "band_gap_eV": 3.1, "gap_is_direct": false, "least_direct_gap_eV": 3.16, "density_g_per_cm3": 4.45, "volume_Å3_per_atom": 40.75, "magnetic_order": "none", "formation_energy_with_spin_orbit_eV_per_atom": -0.948, "band_gap_with_spin_orbit_eV": 2.8, "least_direct_gap_with_spin_orbit_eV": 2.86, "dimensions_of_bonding": 3, "is_polar": false, "nearest_neighbours_Å": {"Ga–I": 2.55, "Na–I": 3.19, "Cs–I": 4.09}, "neighbours": {"Cs": "12 I (6 at 4.09 and 6 at 4.24 Å) [CsI₁₂ cuboctahedron]", "Na": "6 I at 3.19 Å [NaI₆ octahedron]", "Ga": "4 I (1 at 2.55 and 3 at 2.57 Å) [GaI₄ tetrahedron]", "I1": "1 Ga at 2.55 Å and 3 Cs at 4.24 Å", "I2": "1 Ga at 2.57 Å, 1 Na at 3.19 Å and 1 Cs at 4.09 Å"}, "lowest_mixture_of_other_formulas": [{"formula": "CsGaI4", "space_group": "P2_1/c", "share_of_atoms": 0.5, "formation_energy_eV_per_atom": -1.044, "structure_is_by_analogy": true}, {"formula": "NaGaI4", "space_group": "P2_1/c", "share_of_atoms": 0.5, "formation_energy_eV_per_atom": -0.876, "structure_is_by_analogy": true}], "energy_above_that_mixture_meV_per_atom": -1}, "structure": {"cell": {"a": 7.347, "c": 31.378}, "sites": [["Cs", "3a", 0, 0, 0], ["Na", "3b", 0, 0, 0.5], ["Ga", "6c", 0, 0, 0.252], ["I", "6c", 0, 0, 0.3333], ["I", "18f", 0.0091, 0.3563, 0.5594]], "relaxed_in": "r²SCAN+rVV10", "before_relaxation": {"source": "a calculated one from the Alexandria database", "space_group": "R-3", "cell": {"a": 7.58, "c": 33.052}, "sites": [["Cs", "3a", 0, 0, 0], ["Na", "3b", 0, 0, 0.5], ["Ga", "6c", 0, 0, 0.2508], ["I", "6c", 0, 0, 0.3291], ["I", "18f", 0.0023, 0.3535, 0.5599]]}}, "notes_on_the_results": {"notes": ["Through its 6 I, Na shares corners with 6 Ga. Through its 4 I, Ga shares corners with 3 Na. That count leaves out Cs.", "The relaxed crystal is itself among the listed phases, one from Alexandria.", "No moments survive from a start with parallel spins.", "The band gap is indirect, from Γ to a point near k = (0.62, −0.32, 0.57). The least direct gap lies at a point near k = (0.61, −0.29, 0.24). Here k is in the reciprocal axes of the conventional cell."], "on_the_method": {"known_error": "On compounds with a large volume per atom in our tests, it missed measured formation enthalpies by 0.06 eV per atom and volumes by 1.7% on average. Its competing phases and elements may have used any of our builds. Put on one zero, their energies agreed within 0.13 meV per atom in nine of ten, but about one magnetic run in fifty ended in another state."}}, "run_times": {"relaxation_and_ground_state": ["The learned potential PET-MAD, first guess at the structure, which DFT may not use (12 atoms): 6 s on 4 vCPUs (AMD EPYC).", "Our DFT code, r²SCAN+rVV10 single point, 2 runs (12 atoms): 5 s (16 k-points) and 14 s (25 k-points, spin-polarised) on 4 vCPUs (Intel Xeon).", "Our DFT code, r²SCAN+rVV10 relaxation, 2 runs (12 atoms): 13 s (81 k-points, 2 steps) and 19 s (25 k-points, 7 steps) on 16 vCPUs (Intel Xeon).", "Our DFT code, r²SCAN+rVV10 single point with band energies, 2 runs (12 atoms, 25 k-points): 9 s (bands at 33 k-points) and 17 s (bands at 30 k-points) on 16 vCPUs (Intel Xeon).", "Our DFT code, r²SCAN+rVV10 single point with band energies, 2 runs (12 atoms, 25 k-points): 9 s (bands at 10 k-points) and 12 s (bands at 19 k-points) on 4 vCPUs (Intel Xeon).", "Our DFT code, r²SCAN+rVV10+SOC single point with band energies, 2 runs (12 atoms, 16 k-points): 11 s (bands at 10 k-points) and 13 s (with a search for the band edges over many further k-points) on 16 vCPUs (Intel Xeon).", "Together these used 25 vCPU-minutes."]}}